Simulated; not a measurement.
{"formula": "Sr2Pb2YCu3O8", "space_group": "Pmna", "property": "a calculation that gave no result", "of": {"calculation": "magnetocrystalline anisotropy", "settings": {"functional": "r2SCAN", "self-consistent": false}}, "method": {"name": "magnetocrystalline anisotropy, for the crystal as relaxed in r²SCAN+U (U = 3 eV on Cu)", "program": "dft"}, "notes": ["The remaining notes are on the crystal's structure and ground state.", "In our tests on ten oxides and oxychlorides of divalent Cu, the gap in r²SCAN with a U missed measured ones by 0.4 eV on average, and was from 1.0 too narrow to 0.4 too wide.", "r²SCAN+U can choose the wrong magnetic order, or give one to a crystal that really has none.", "Where Cu is beyond divalent, the gap and the moments can be false: r²SCAN with a U gave both to LaCuO₃, whose films are paramagnetic metals (Wang et al., arXiv:2504.07369, 2025)."], "structure": {"cell": {"a": 5.365, "b": 15.778, "c": 5.439}, "sites": [["Sr", "4h", 0, 0.2194, 0.0003], ["Pb", "4h", 0, 0.3867, 0.4903], ["Y", "2a", 0, 0, 0], ["Cu", "2d", 0, 0.5, 0], ["Cu", "4h", 0, 0.105, 0.5004], ["O", "4g", 0.25, 0.0925, 0.25], ["O", "4g", 0.25, 0.9092, 0.25], ["O", "4h", 0, 0.2502, 0.5087], ["O", "4h", 0, 0.3836, 0.067]], "relaxed_in": "r²SCAN+U (U = 3 eV on Cu)", "starting_structure": "a calculated one from the Materials Project"}, "ground_state": {"method": "r²SCAN+U", "program": "dft", "energy_above_hull_meV_per_atom": 8, "magnetic_order": "antiferromagnetic"}, "notes_on_the_results": {"notes": ["The anisotropy is not settled, since the spins' response to spin–orbit coupling could not be solved in second variation. Self-consistent runs, which don't need that response, weren't made."]}, "run_times": {"this_calculation": ["r²SCAN single point with force-theorem magnetic anisotropy, stopped by an error (32 atoms, 18 k-points, spin-polarised): 2.2 min on 16 vCPUs (AMD EPYC).", "r²SCAN single point (32 atoms, 18 k-points, spin-polarised): 2.5 min on 4 vCPUs (AMD EPYC).", "r²SCAN single point (32 atoms, 36 k-points, spin-polarised): 1.7 min on 16 vCPUs (AMD EPYC).", "pymatgen, Ewald sums of magnetic dipoles: 1 s on 4 vCPUs (AMD EPYC).", "Together these used 73 vCPU-minutes."]}}